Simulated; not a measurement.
{"conductor": "RuAl (CsCl type)", "boundary": "Σ5 (430)/(100)[001] asymmetric tilt boundary", "disorientation_deg": 36.9, "series": ["The resistance of grain boundaries in RuAl (CsCl type): the misorientation of the (310) twin, on other planes through [001]", "The resistance of the Σ5 (430)/(100)[001] asymmetric tilt boundary in cubic conductors"], "method": "Landauer transmission at zero bias between two semi-infinite perfect crystals, from plane-wave PAW DFT in our DFT code, in r²SCAN, PBEsol and LAK (the meta-GGA of Lebeda, Aschebrock and Kümmel), all on one structure. The junction's potential comes from a slab of 187 atoms, with about 15 Å or more of each crystal, k-points that span 38 Å or more, a Gaussian smearing of 0.1 eV and no search for lower electronic states. The program then solved that slab again with Fermi–Dirac occupations at 300 K, on k-points that it chose for an error of 1% in the resistance (138 inequivalent ones in r²SCAN, where the table of runs counts the first run's). Each crystal's potential comes from a bulk run of its own. The plane waves fade out smoothly around 450 eV in r²SCAN, 360 eV in PBEsol and 570 eV in LAK. The conductance per area, G, is averaged over the electrons' energies at 300 K, with the atoms at rest, and is summed over 239 inequivalent k-points in r²SCAN, which the program refined. With G₁ and G₂ the perfect crystals' ballistic conductances, the specific resistance is 1/G − (1/G₁ + 1/G₂)/2, a formula that takes the arriving electrons' directions to be randomised. 1 fΩ m² is 10⁻¹⁵ Ω m².", "structure_found_by": "The clean boundary is flat, ordered and at 0 K. 2,710 trials on interatomic potentials, ranked by the learned potential PET-MAD, proposed its forms, at the crystal's own composition. r²SCAN relaxed the best in a periodic bicrystal, whose boundaries are about 13 Å apart, and this is the lowest that ended soundly, or the simplest that ties with it. It was then set between two perfect crystals at r²SCAN's lattice, which were held at the offset of that bicrystal's grains, and r²SCAN relaxed the 26 Å between them again, in a slab with about 7 Å or more of each.", "tests": "On 15 ordered grain boundaries in 11 conductors, 25 Å of each crystal in the slab changed the resistance by at most 0.5%. Relaxing a region about 10 Å thicker around each of those boundaries changed its resistance by at most 2%. As a second code, SIESTA with TBtrans repeated 200 of our smaller ordered boundaries in PBEsol, on the same structures and by the same formula. Of those, 95 had a guest, and 183 were drawn at random. It gave no result on 2 more. Our DFT code's whole resistance differed from SIESTA's by a median 1.3%, and by at most 20%.", "lab_check": "We found no usable measurement of the resistance of a boundary or fault in such a compound. On elemental metals' clean boundaries this method missed its lab check, as in earlier studies, since real polycrystals resisted up to several times as much.", "results": {"r²SCAN": {"specific_resistance_fOhm_m2": 1.96, "conductance_per_fOhm_m2": 0.3677, "perfect_crystal's_ballistic_conductance_per_fOhm_m2": {"lower grain": 1.36, "upper grain": 1.27}, "percent_of_channels_reflected": {"lower grain": 73.0, "upper grain": 71.0}, "percent_that_must_reflect_for_want_of_a_channel_at_the_same_wavevector_of_this_cell": {"lower grain": 10.0, "upper grain": 3.0}, "program's_estimate_of_the_k_sum's_error_in_the_conductance_percent": 0.8}, "PBEsol": {"specific_resistance_fOhm_m2": 1.8, "conductance_per_fOhm_m2": 0.3899, "perfect_crystal's_ballistic_conductance_per_fOhm_m2": {"lower grain": 1.36, "upper grain": 1.27}, "percent_of_channels_reflected": {"lower grain": 71.3, "upper grain": 69.4}, "percent_that_must_reflect_for_want_of_a_channel_at_the_same_wavevector_of_this_cell": {"lower grain": 9.0, "upper grain": 3.0}, "program's_estimate_of_the_k_sum's_error_in_the_conductance_percent": 0.8}, "LAK": {"specific_resistance_fOhm_m2": 2.16, "conductance_per_fOhm_m2": 0.3411, "perfect_crystal's_ballistic_conductance_per_fOhm_m2": {"lower grain": 1.35, "upper grain": 1.26}, "percent_of_channels_reflected": {"lower grain": 74.8, "upper grain": 72.9}, "percent_that_must_reflect_for_want_of_a_channel_at_the_same_wavevector_of_this_cell": {"lower grain": 9.0, "upper grain": 2.0}, "program's_estimate_of_the_k_sum's_error_in_the_conductance_percent": 0.7}}, "range_across_methods_as_percent_of_their_mean": 18.3, "resistivity_that_one_such_boundary_across_a_line_every_10_nm_would_add_uOhm_cm": {"r²SCAN": 19.6, "PBEsol": 18.0, "LAK": 21.6}, "copper_calculated_likewise": {"boundary": "Σ5 (210)[001] symmetric tilt boundary", "specific_resistance_fOhm_m2": {"r²SCAN": 0.142, "PBEsol": 0.14, "LAK": 0.146}, "this_boundary's_over_that": {"r²SCAN": 14, "PBEsol": 13, "LAK": 15}}, "the_boundary": {"about": "In r²SCAN, for the clean boundary in the periodic bicrystal. A bond joins unlike atoms within 3.23 Å. An atom is disturbed if its neighbours lie, as a root mean square, over a tenth of the shortest bond from their places in either grain. The grains are distorted even in their middles, so the bicrystal's two boundaries interact. ", "lattice_constants_A": [2.983, 2.983, 2.983], "energy_J_m2": 1.413, "excess_volume_A3_per_A2": 0.27, "repeat's_area_A2": 44.5, "the_boundary's_plane_is": "no mirror or glide plane", "disturbed_atoms_per_nm2": 45.0, "net_bonds_missing_per_nm2": 18.0, "shortest_distances_A": {"bicrystal": {"Al–Al": 2.57, "Al–Ru": 2.44, "Ru–Ru": 2.6}, "bulk": {"Al–Al": 2.98, "Al–Ru": 2.58, "Ru–Ru": 2.98}}}, "its_electrons": {"method": "r²SCAN", "percent_reflected_at_0.15_eV_below_the_Fermi_level_at_it_and_0.15_eV_above": [70, 72, 73]}, "structure": {"repeat_in_the_plane_A": [[2.983, 0.0, 0.0], [0.0, 14.9152, 0.0]], "lower_crystal": {"fills_the_heights_below_A": 0.388, "vectors_A": [[2.983, 0.0, 0.0], [0.0, 14.9152, 0.0], [0.0, 4.1762, 0.5966]], "atoms_A": [["Ru", 0.0, 7.756, 4.415], ["Al", 1.492, 7.458, 6.503]]}, "atoms_between_A": [["Al", 1.492, 10.433, 0.552], ["Ru", 0.0, 12.519, 0.839], ["Al", 1.492, 14.605, 1.14], ["Ru", 0.0, 1.776, 1.422], ["Al", 1.492, 3.873, 1.723], ["Ru", 0.0, 5.964, 2.024], ["Al", 1.492, 8.054, 2.33], ["Ru", 0.0, 10.137, 2.652], ["Al", 1.492, 12.222, 2.928], ["Ru", 0.0, 14.305, 3.235], ["Al", 1.492, 1.485, 3.497], ["Ru", 0.0, 3.58, 3.801], ["Al", 1.492, 5.677, 4.096], ["Ru", 0.0, 7.772, 4.426], ["Al", 1.492, 9.84, 4.774], ["Ru", 0.0, 11.924, 5.024], ["Al", 1.492, 13.999, 5.341], ["Ru", 0.0, 1.18, 5.571], ["Al", 1.492, 3.283, 5.87], ["Ru", 0.0, 5.387, 6.162], ["Al", 1.492, 7.472, 6.517], ["Ru", 0.0, 9.543, 6.89], ["Al", 1.492, 11.622, 7.121], ["Ru", 0.0, 13.683, 7.446], ["Al", 1.492, 0.868, 7.639], ["Ru", 0.0, 2.955, 7.931], ["Al", 1.492, 5.085, 8.185], ["Ru", 0.0, 7.186, 8.613], ["Al", 1.492, 9.238, 9.067], ["Ru", 0.0, 11.331, 9.235], ["Al", 1.492, 13.374, 9.615], ["Ru", 0.0, 0.539, 9.714], ["Al", 1.492, 2.623, 9.991], ["Ru", 0.0, 4.749, 10.203], ["Al", 1.492, 6.887, 10.66], ["Al", 1.492, 11.066, 11.226], ["Ru", 0.0, 8.977, 11.28], ["Al", 1.492, 0.316, 11.676], ["Ru", 0.0, 13.124, 11.944], ["Al", 1.492, 4.349, 12.116], ["Ru", 0.0, 2.324, 12.156], ["Ru", 0.0, 6.364, 12.669], ["Al", 1.492, 8.325, 13.462], ["Ru", 1.492, 11.006, 13.691], ["Al", 1.492, 13.91, 13.946], ["Al", 1.492, 2.206, 14.108], ["Al", 1.492, 5.478, 14.409], ["Ru", 0.0, 12.462, 15.278], ["Ru", 0.0, 0.631, 15.305], ["Ru", 0.0, 9.629, 15.334], ["Ru", 0.0, 3.76, 15.4], ["Ru", 0.0, 7.044, 15.532], ["Al", 1.492, 14.107, 16.845], ["Al", 1.492, 2.188, 16.867], ["Al", 1.492, 11.12, 16.894], ["Al", 1.492, 5.267, 16.996], ["Al", 1.492, 8.256, 17.135], ["Ru", 0.0, 0.707, 18.336], ["Ru", 0.0, 3.7, 18.37], ["Ru", 0.0, 12.652, 18.331], ["Ru", 0.0, 6.702, 18.475], ["Ru", 0.0, 9.732, 18.459], ["Al", 1.492, 2.205, 19.85], ["Al", 1.492, 5.169, 19.909], ["Al", 1.492, 14.147, 19.839], ["Al", 1.492, 8.207, 19.948], ["Al", 1.492, 11.222, 19.911], ["Ru", 0.0, 12.691, 21.371], ["Ru", 0.0, 0.724, 21.344], ["Ru", 0.0, 3.69, 21.374], ["Ru", 0.0, 6.686, 21.399], ["Ru", 0.0, 9.703, 21.396], ["Al", 1.492, 14.167, 22.867], ["Al", 1.492, 2.205, 22.864], ["Al", 1.492, 5.189, 22.877], ["Al", 1.492, 8.194, 22.88], ["Al", 1.492, 11.192, 22.875], ["Ru", 0.0, 12.671, 24.365], ["Ru", 0.0, 0.731, 24.36], ["Ru", 0.0, 3.704, 24.362], ["Ru", 0.0, 6.694, 24.368], ["Ru", 0.0, 9.686, 24.368], ["Al", 1.492, 14.157, 25.861], ["Al", 1.492, 2.219, 25.861], ["Al", 1.492, 5.199, 25.859], ["Al", 1.492, 8.188, 25.859], ["Al", 1.492, 11.176, 25.86]], "upper_crystal": {"fills_the_heights_above_A": 26.608, "vectors_A": [[0.0, 2.983, 0.0], [-2.983, 0.0, 0.0], [0.0, 0.0, 2.983]], "atoms_A": [["Ru", 2.983, -2.254, 18.405], ["Al", 1.492, -0.762, 19.896]]}}, "run_times": ["r²SCAN relaxation between two leads, in our DFT code (135 atoms): 15 s on one H200.", "r²SCAN transmission in our DFT code (187 atoms): 345 s on one H200.", "PBEsol transmission in our DFT code (187 atoms): 236 s on one H200.", "LAK transmission in our DFT code (187 atoms): 438 s on one H200."]}